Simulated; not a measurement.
{"formula": "LiEuGdS3", "space_group": "C2/m", "property": "orbital make-up of the electronic states", "method": {"name": "r²SCAN, with Löwdin's projections of the states", "program": "our DFT code", "known_error": "In our tests on 61 crystals, our DFT code and VASP agreed within 0.05 eV on a centre and 1 point on a share nine times in ten, but another choice of orbitals often changes a share by 10 to 60% of itself, and typically moves a centre by 0.1 eV, or by 0.3 for an early metal's d and 0.7 for a metal's p."}, "notes": ["Our DFT code projects the states on free atoms' orbitals, made orthogonal by Löwdin's method, and our own script averages over energy, so counts and shares are approximate.", "A shell's centre is the mean energy of the middle 80% of its filled states, over all its element's atoms, and its marks are the means around their 10% and 90% points. Its count includes its share of the bonds, so a formally empty shell has one too.", "r²SCAN puts Gd's filled 4f states about 3 eV too high, and its empty ones too low.", "Energies are from the Fermi level, and states are counted down to −12 eV, or −17 for Eu 5d, Gd 5d and S 3p. A shell may have gaps between its marks, so its centre is a mean and needn't be a level. Weight in a distant band can pull a mark far out, and the centre too.", "Densities of states are of both spins, and are converged to about 5%, except beside narrow peaks and in dips. Those at the Fermi level are averaged over about 0.1 eV, so beside a steep edge they take in its tail.", "Most metals' empty p shells aren't projected on, so their neighbours' counts and shares take in part of that weight.", "The d shells of Eu and Gd are wide enough to take in part of the neighbours' states, so their weight in the filled states and at the Fermi level can be too high.", "These states are calculated without spin–orbit coupling, which would split Eu 4f and Gd 4f.", "The remaining notes are on the crystal's structure and ground state.", "r²SCAN can make the volume of a compound of divalent Eu 5% too small.", "r²SCAN can choose the wrong magnetic order in a metal."], "caution": "Some of these results are doubtful; see the notes after them.", "structure": {"cell": {"a": 16.961, "b": 3.942, "c": 8.215, "beta": 104.27}, "sites": [["Li", "4i", -0.0014, 0, 0.6982], ["Eu", "4i", 0.3663, 0, 0.9338], ["Gd", "4i", 0.3337, 0, 0.4076], ["S", "2a", 0, 0, 0], ["S", "2d", 0, 0.5, 0.5], ["S", "4i", 0.166, 0, 0.3529], ["S", "4i", 0.176, 0, 0.8265]], "relaxed_in": "r²SCAN", "starting_structure": "a calculated one from the Open Quantum Materials Database"}, "values": {"filled_shells": {"Eu 5d": {"electrons_per_atom": 1.4, "centre_eV": null, "lower_mark_eV": null, "upper_mark_eV": -2.4}, "Eu 4f": {"electrons_per_atom": 6.9, "centre_eV": -0.15, "lower_mark_eV": -0.2, "upper_mark_eV": -0.1}, "Gd 5d": {"electrons_per_atom": 1.9, "centre_eV": null, "lower_mark_eV": null, "upper_mark_eV": -2.7}, "Gd 4f": {"electrons_per_atom": 7.1, "centre_eV": -5.99, "lower_mark_eV": -6.0, "upper_mark_eV": -5.9}, "S 3p": {"electrons_per_atom": 4.8, "centre_eV": -3.8, "lower_mark_eV": -5.1, "upper_mark_eV": -2.6}}, "states_at_the_fermi_level_per_eV_per_atom": 0.22, "mean_states_per_eV_per_atom_in_ranges_from_the_fermi_level": {"−1.5 to 0 eV": 0.78, "−0.3 to 0 eV": 3.79, "0 to 0.3 eV": 0.051, "0 to 1.5 eV": 0.93}, "shares_at_the_fermi_level_percent": {"Eu 4f": 96, "S 3p": 2, "Eu 5d": 1, "Gd 5d": 1}, "states_at_the_fermi_level_per_eV_per_atom_of_its_element": {"Eu 5d": 0.012, "Eu 4f": 1.29, "Gd 5d": 0.012, "Gd 4f": 0.002, "S 3p": 0.007}}, "ground_state": {"method": "r²SCAN", "program": "our DFT code", "energy_above_hull_meV_per_atom": 0, "magnetic_order": "antiferromagnetic", "kind_of_order_is_decided_in_this_method": false}, "notes_on_the_results": {"notes": ["Part of Eu 5d lies far down, among the s bands, which pull its lower mark down to −13.4 eV, and can pull its centre too, which comes out at −5.41 eV, so neither is given as a value.", "Part of Gd 5d lies far down, among the s bands, which pull its lower mark down to −13.4 eV, and can pull its centre too, which comes out at −5.18 eV, so neither is given as a value.", "Averaged over about 0.1 eV, the curve that gives the ranges' means has 1.366 at its own Fermi level, so the figures at the Fermi level depend much on how the states are smeared and sampled.", "Within 1.5 eV of the Fermi level the density of states, per eV and atom and averaged over about 0.1 eV, is highest (5.01) at −0.15 eV. It stays above half of that from −0.28 to −0.03 eV. Unaveraged, it is under 0.002, as in a gap or a very light band, from about −2.15 to −0.50 eV.", "The remaining notes are on the crystal's structure and ground state.", "The magnetic order is undecided, since the lowest states are too close to rank with confidence.", "r²SCAN puts europium's filled 4f states too high, which often closes a gap. In that functional the crystal's electrons nearly fill whole bands, so the real one may well be a semiconductor."]}, "run_times": {"this_property": ["Our DFT code, r²SCAN single point with density of states (24 atoms, 135 k-points, 612-point k-mesh for the density of states, spin-polarised): 9.0 min on 16 vCPUs (Intel Xeon)."]}}